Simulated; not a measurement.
{"formula": "Rb3CeNd2Se6", "space_group": "C2/m", "property": "Bader charges", "method": {"name": "r²SCAN+rVV10, with Bader's analysis of the density", "program": "our DFT code", "known_error": "In our tests on ten compounds of lanthanides with 4f in the core, our DFT code's charge on the lanthanide was 0.03 to 0.08 e higher than VASP's, and no other element's differed by more."}, "notes": ["A Bader charge is not an oxidation state: in a salt it's usually smaller, and in an alloy it also counts how the atoms share the space.", "Our own script averages the atoms' charges, and gives any maximum of the density on a bond between two like atoms of a non-metal or metalloid to those atoms.", "The remaining notes are on the crystal's structure and ground state.", "Nd is calculated as trivalent, with its 4f electrons held in the core, so their moment and levels are left out. Its PAW file is pslibrary's, regenerated with an added f projector that was set by agreement with VASP.", "r²SCAN leaves the 4f electron of trivalent Ce at the Fermi level, which can make an insulator a metal. A partly filled 4f shell has several states in r²SCAN, and a calculation can end in one that is up to 0.1 eV per atom above the lowest.", "r²SCAN+rVV10 can choose the wrong magnetic order, or give one to a crystal that really has none."], "caution": "The crystal's structure or ground state is in some doubt; see the notes after the results.", "structure": {"cell": {"a": 7.545, "b": 13.067, "c": 8.288, "beta": 107.66}, "sites": [["Rb", "2a", 0, 0, 0], ["Rb", "4g", 0, 0.3335, 0], ["Ce", "2d", 0, 0.5, 0.5], ["Nd", "4h", 0, 0.1667, 0.5], ["Se", "4i", 0.233, 0, 0.7034], ["Se", "8j", 0.2352, 0.3326, 0.7035]], "relaxed_in": "r²SCAN+rVV10", "starting_structure": "a calculated one from the Alexandria database"}, "values": {"mean_charges_e": {"Rb": 0.79, "Ce": 1.82, "Nd": 1.89, "Se": -1.33}, "mean_basin_volumes_Å3": {"Rb": 28.7, "Ce": 21.6, "Nd": 20.3, "Se": 40.2}}, "ground_state": {"method": "r²SCAN+rVV10", "program": "our DFT code", "energy_above_hull_meV_per_atom": 0, "magnetic_order_without_the_4f_moments_of_Nd": "ferromagnetic", "kind_of_order_is_decided_in_this_method": false}, "notes_on_the_results": {"notes": ["The remaining notes are on the crystal's structure and ground state.", "The magnetic order is undecided, since the lowest states are too close to rank with confidence.", "Beside the open 4f shell of trivalent Ce, the gap in r²SCAN+rVV10 usually opens at the 4f levels, and one of this size was typically a third of HSE06's in our tests."]}, "run_times": {"this_property": ["Our DFT code, r²SCAN+rVV10 single point with Bader charges (12 atoms, 100 k-points, spin-polarised): 45 s on 16 vCPUs (Intel Xeon)."]}}